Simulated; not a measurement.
{"film": "amorphous In–Ga–Zn oxide (In:Ga:Zn = 2:3:1)", "defect": "one H in an oxygen vacancy", "method": "Plane-wave PAW DFT in VASP 6.6.1, with the potentials In_d, Ga_d_GW, Zn, O and H, at 450 eV, in a periodic amorphous cell of about 72 metal atoms, made self-consistent at the one k-point (¼, ¼, ¼). Each run begins with a rough one in PBEsol, which in a charged cell gives a BRMIX warning, as it starts from neutral atoms. Every run is a single point at a structure that r²SCAN relaxed in our DFT code, in a cell that a learned potential had quenched. A defect's structure is a minimum from a search about one site. It needn't be the lowest there, nor its charge the stable one. The cell has one defect for about 100 O, and a uniform background cancels any charge. Its O are matched to the perfect film's by the least movement, which also names any vacant site, and a distance from the defect is from the nearest of that site and its H. r²SCAN and LAK are meta-GGAs, and HSE06 is a screened hybrid. A hyperfine coupling, as ESR or ENDOR sees it, is between the cell's one unpaired electron and a nucleus, with the atoms at rest, scalar relativity and no spin–orbit coupling. It has an isotropic (Fermi contact) part and a dipolar one, and its principal values include both. The core's polarisation is included for O, and left out for the metals. The nuclear g-factors are 5.586 for ¹H, −0.758 for ¹⁷O, 1.231 for ¹¹⁵In, 1.344 for ⁶⁹Ga and 0.350 for ⁶⁷Zn, from PySCF's table. An atom's spin is that within its own sphere, so the atoms' spins add up to less than one, and H's small sphere holds only about 37% of a neutral H atom's. The spread is the share of the atoms over which the spin lies, by the participation ratio of their spins' sizes. The pattern's standard deviation is that in field of all the ESR lines together, resolved splittings included, from the couplings of all the cell's In, Ga and H, taken as those isotopes, over all directions, at a g of 2 and in a much greater field. It isn't one line's width, and where one nucleus gives most of it, ESR may see separate lines. In, Ga and Zn count as bonded to O within 2.65, 2.35 and 2.5 Å, and to H within 2.45, 2.2 and 2.25, and H to O within 1.3.", "film's_making": "The film is modelled by 8 cubic, periodic and stoichiometric cells of 174 atoms, with no surface and no hydrogen of their own. A learned potential cooled each from a melt, at 10 K/ps from 1,900 to 700 K, at no pressure. r²SCAN relaxed the cells to zero pressure, though a cube keeps a shear stress of about 1 GPa, and aged them: it put a vacancy (neutral, and +2) or a proton at each O, or a hydride beside each metal atom, relaxed, undid that and relaxed again, and kept any form that was over 0.04 eV lower with no O–O or metal–metal bond. A wider search can still find lower ones. A sputtered or ALD film isn't made so, and its structure may differ.", "known_errors": "Such a form is almost never the stable one, and many sites have none. Of about 2,100, 99% lay over the mean of the two neighbouring charges in HSE06, and a neutral H atom by 1.7 to 3.2 eV. In eight small radicals in r²SCAN, each element's largest principal values were on average within 3% of those of PySCF with all electrons. In another, whose spin lies in a p orbital of O, r²SCAN's isotropic part there was 50% too large, and HSE06's 4%. At a Zn with spin in its d shell, the core's term that is left out can exceed the isotropic coupling. In six defects' cells in r²SCAN, four k-points moved the largest isotropic coupling by at most 3%, though in three the gap closed, so a larger cell, which wasn't tried, might not hold the electron so. LAK's and HSE06's values are at r²SCAN's structure, and would differ at their own. No second code has repeated a film.", "lab_check": "Against the largest principal values at ten nuclei, of interstitial Zn in ZnSe, H in CaF₂, muonium in MgO and the radicals ZnH, GaO and InO, HSE06's median miss was 5%, with eight within 30%, which passes our bars of 15% and three quarters. r²SCAN's was 5%, and LAK's 6%. But the only Ga and In among them, in GaO and InO, were 46 and 68% too small in HSE06, 30 and 44% in r²SCAN, and 10 and 12% in LAK. We found no measured coupling of a vacancy, or in a film.", "series": "Hyperfine couplings: single H atoms in oxygen vacancies in amorphous In–Ga–Zn oxide (In:Ga:Zn = 2:3:1)", "cell": {"name": "cell 8, site 117", "atoms_with_no_defect": "In24 Ga36 Zn12 O102", "side_Å": 12.92, "film's_density_g/cm³": 5.81}, "charge": "0", "hydrogen_is": "H on metal", "metals_about_the_vacant_site_in_the_perfect_film": "In2Ga2", "atoms_within_4_Å_of_the_defect_or_described_below,_by_their_numbers_in_this_cell,_xyz_in_Å": "the vacant site: -2.35 -2.01 -1.34; H 173: 0.00 0.00 0.00; Ga 36: -1.08 1.11 0.45; O 116: -0.45 -2.08 -2.12; In 14: 1.88 0.01 0.87; In 20: -3.33 -3.79 -2.25; In 11: -3.99 -0.41 -1.13; O 72: 1.57 -1.67 -0.53; Zn 69: -1.44 -0.74 -3.19; Ga 57: 1.22 -0.71 -2.10; O 80: -1.95 -0.15 1.68; O 111: -4.82 -2.05 -2.17; O 79: -0.67 2.51 -0.80; In 6: -0.04 -2.95 -0.22; O 96: -0.23 2.07 1.77; O 161: -0.03 0.57 -2.76; O 171: 0.95 -1.25 2.46; O 141: 2.52 0.55 -1.48; O 138: -2.77 1.16 -0.48; O 155: 2.08 2.15 0.63; Ga 29: -0.88 -1.26 2.70; O 105: -2.99 0.44 -3.18; Ga 30: -0.48 -3.22 -3.66; O 159: -1.11 -2.88 1.57; O 119: -1.54 -4.66 -3.15; O 118: -4.16 -4.93 -0.76; O 106: -4.78 -0.72 0.86; O 117: -1.12 -1.86 -4.72; In 23: -1.78 2.11 -2.44; O 113: 0.12 -4.88 -1.04; In 12: 0.42 3.77 0.29; Ga 35: 2.97 2.32 -1.00; O 145: -4.03 -4.14 -4.17; O 121: 3.65 -1.09 1.03; In 3: 6.24 -2.94 -1.27; In 22: -4.23 2.78 -0.12", "about_this_form": ["A wider search in r²SCAN has since found a lower form at this site and charge."], "electrons": "one more than O²⁻, OH⁻, H⁻ and H₂ need", "spin's_spread": {"r²SCAN": 0.064, "LAK": 0.061, "HSE06": 0.053}, "atom_with_the_most_spin_in_its_sphere": {"r²SCAN": "In 20", "LAK": "In 20", "HSE06": "In 20"}, "nuclei,_which_are_any_H_and_the_atoms_with_the_most_spin_or_contact_density": [{"nucleus": "¹H of atom 173", "neighbours_(and_how_many_O_each_metal_has)": "Ga at 1.62 Å (4 O), In at 2.07 Å (6 O); nearest O at 2.35 and 2.58 Å", "spin_in_s,_p_and_d": {"r²SCAN": "0.001 0.000 0.000", "LAK": "0.001 0.000 0.000", "HSE06": "0.001 0.000 0.000"}, "isotropic_coupling_MHz": {"r²SCAN": 5.4, "LAK": 4.4, "HSE06": 4.1}, "principal_values_MHz": {"r²SCAN": [4.6, 5.0, 6.7], "LAK": [3.5, 3.9, 5.7], "HSE06": [3.2, 3.7, 5.5]}}, {"nucleus": "¹¹⁵In of atom 20", "neighbours": "O at 2.05, 2.07, 2.18 and 2.29 Å; nearest metal Zn at 3.18 Å", "from_the_defect_Å": 2.23, "in_the_perfect_film": "O at 2.06, 2.08, 2.14, 2.20 and 2.32 Å; nearest metal Zn at 3.20 Å", "moved_from_there_Å": 0.11, "spin_in_s,_p_and_d": {"r²SCAN": "0.083 0.049 0.002", "LAK": "0.087 0.055 0.000", "HSE06": "0.094 0.049 0.003"}, "isotropic_coupling_MHz": {"r²SCAN": 2586, "LAK": 2564, "HSE06": 2706}, "principal_values_MHz": {"r²SCAN": [2531, 2535, 2690], "LAK": [2503, 2508, 2681], "HSE06": [2648, 2651, 2819]}}, {"nucleus": "¹¹⁵In of atom 11", "neighbours": "O at 2.09, 2.11, 2.16, 2.16 and 2.44 Å; nearest metal Ga at 3.24 Å", "from_the_defect_Å": 2.3, "in_the_perfect_film": "O at 2.11, 2.14, 2.15, 2.17, 2.23 and 2.43 Å; nearest metal Zn at 3.02 Å", "moved_from_there_Å": 0.15, "spin_in_s,_p_and_d": {"r²SCAN": "0.047 0.018 0.005", "LAK": "0.047 0.019 0.005", "HSE06": "0.053 0.019 0.005"}, "isotropic_coupling_MHz": {"r²SCAN": 1495, "LAK": 1347, "HSE06": 1524}, "principal_values_MHz": {"r²SCAN": [1471, 1474, 1539], "LAK": [1321, 1322, 1398], "HSE06": [1499, 1501, 1572]}}, {"nucleus": "¹⁷O of atom 111", "neighbours_(and_how_many_O_each_metal_has)": "Ga at 1.90 Å (4 O), In at 2.11 Å (5 O), In at 2.25 Å (5 O), In at 2.29 Å (4 O)", "from_the_defect_Å": 2.61, "in_the_perfect_film": "Ga at 1.86 Å (4 O), In at 2.14 Å (6 O), In at 2.17 Å (5 O), In at 2.32 Å (5 O)", "moved_from_there_Å": 0.13, "spin_in_s,_p_and_d": {"r²SCAN": "0.018 0.048 0.000", "LAK": "0.017 0.056 0.000", "HSE06": "0.020 0.045 0.000"}, "isotropic_coupling_MHz": {"r²SCAN": -170, "LAK": -167, "HSE06": -186}, "principal_values_MHz": {"r²SCAN": [-158, -161, -191], "LAK": [-155, -157, -188], "HSE06": [-173, -177, -209]}}, {"nucleus": "¹⁷O of atom 116", "neighbours_(and_how_many_O_each_metal_has)": "Ga at 1.92 Å (4 O), Zn at 1.98 Å (4 O), In at 2.13 Å (5 O), Ga at 2.17 Å (5 O)", "from_the_defect_Å": 2.05, "in_the_perfect_film": "Ga at 1.88 Å (5 O), Ga at 1.89 Å (4 O), In at 2.09 Å (6 O), Zn at 2.27 Å (5 O)", "moved_from_there_Å": 0.67, "spin_in_s,_p_and_d": {"r²SCAN": "0.005 0.030 0.000", "LAK": "0.006 0.036 0.000", "HSE06": "0.006 0.026 0.000"}, "isotropic_coupling_MHz": {"r²SCAN": -47.5, "LAK": -51.9, "HSE06": -49.9}, "principal_values_MHz": {"r²SCAN": [-41.2, -41.6, -59.7], "LAK": [-45.1, -45.4, -65.2], "HSE06": [-43.7, -44.3, -61.7]}}, {"nucleus": "¹¹⁵In of atom 3", "neighbours": "O at 2.08, 2.08, 2.11, 2.12 and 2.25 Å; nearest metal Ga at 3.17 Å", "from_the_defect_Å": 4.44, "in_the_perfect_film": "O at 2.09, 2.09, 2.12, 2.13 and 2.17 Å; nearest metal Ga at 3.13 Å", "moved_from_there_Å": 0.03, "spin_in_s,_p_and_d": {"r²SCAN": "0.004 0.002 0.001", "LAK": "0.003 0.002 0.001", "HSE06": "0.004 0.002 0.001"}, "isotropic_coupling_MHz": {"r²SCAN": 130, "LAK": 101, "HSE06": 117}, "principal_values_MHz": {"r²SCAN": [127, 128, 136], "LAK": [98, 98, 107], "HSE06": [114, 114, 124]}}, {"nucleus": "¹¹⁵In of atom 22", "neighbours": "O at 2.08, 2.14, 2.16, 2.21, 2.41 and 2.43 Å; nearest metal Ga at 3.08 Å", "from_the_defect_Å": 5.07, "in_the_perfect_film": "O at 2.08, 2.15, 2.16, 2.19, 2.39 and 2.47 Å; nearest metal Ga at 3.07 Å", "moved_from_there_Å": 0.06, "spin_in_s,_p_and_d": {"r²SCAN": "0.003 0.001 0.000", "LAK": "0.003 0.001 0.000", "HSE06": "0.003 0.001 0.000"}, "isotropic_coupling_MHz": {"r²SCAN": 108, "LAK": 83, "HSE06": 90}, "principal_values_MHz": {"r²SCAN": [107, 108, 110], "LAK": [82, 82, 84], "HSE06": [89, 89, 91]}}], "ESR_pattern's_standard_deviation_mT": {"whole": {"r²SCAN": 307.3, "LAK": 297.8, "HSE06": 319.3}, "without_the_nucleus_that_adds_most": {"r²SCAN": 154.8, "LAK": 139.2, "HSE06": 157.5}}, "run_times": ["r²SCAN single point with spin, and hyperfine couplings, in VASP (174 atoms): 2,342 s on 16 vCPUs (Intel Xeon).", "LAK single point with spin, and hyperfine couplings, in VASP (174 atoms): 1,826 s on 16 vCPUs (Intel Xeon).", "HSE06 single point with spin, and hyperfine couplings, in VASP (174 atoms): 4,490 s on 32 vCPUs (AMD EPYC)."]}